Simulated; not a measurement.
{"property": "adsorption energy", "adsorbate": "Hguan", "adsorbate_name": "N,N'-diisopropyl-N'',N''-dimethylguanidine", "adsorbate_formula": "C9H21N3", "surface": "bare Cu(111)", "series": ["Adsorption of Hguan on the metals, nitrides and oxides that meet in selective deposition, changing the surface"], "definition": "The energy of the slab with one adsorbate, less those of the relaxed clean slab and the free adsorbate, so that a negative one means binding. It has no zero-point, thermal or spin–orbit term.", "method": "Plane-wave PAW DFT, with a dipole correction and Gaussian smearing of 0.2 eV, extrapolated to none. r²SCAN+rVV10 relaxed the slabs at a cutoff of 570 eV with a shifted 2×2 mesh, and their energies are single points with a shifted 3×3 mesh. rev-vdW-DF2 and vdW-DF2 each relaxed the lowest structure and its references again, with no search of its own (so a looser form may be lower in it) and with the slab scaled to its own lattice, at 510 eV (570 for vdW-DF2). The free adsorbate is in a box, at Γ with 0.01 eV of smearing, relaxed from a conformer that the learned potential OrbMol chose. The DFT code's cutoffs are the middle of a smooth edge, and its single points have its search for lower electronic states. The slab's runs have no spin.", "slab": "The slab was cut from the bulk crystal, with 4 atomic layers. The lowest 2 are held at the bulk's places. Its pattern was then repeated in a wider cell. Its cell has 108 Cu, and one adsorbate on one side, which is 0.67 per nm².", "search": "The learned potential PET-MAD with D3 and another learned potential proposed poses from 240 starts and 48 further moves. DFT took a few steps in 10 trials, and went on to relax 5. The search was for the whole molecule, and didn't look for its reactions, whose products may lie much lower. Starts were put in contact, so a barrier may lie between the gas and a structure here.", "known_errors": "Against 16 measured energies of NH₃ and small organic molecules on Cu, Ag, Au and Pt, r²SCAN+rVV10 failed our check. It missed them by 0.22 eV on average (31% of their mean), always binding too strongly, and changes between like cases by 0.22 eV (42%). The other methods' errors in the energies were 11% in rev-vdW-DF2, 34% in vdW-DF2 and 55% in RPBE (4 cases). Against the RPA on its own structures, on Cu, Ru, Mo and TiN, r²SCAN+rVV10 bound molecules more strongly by 0.42 eV on average (44%, in 38 cases), and atoms and radicals by 0.45 eV (12%, in 17). rev-vdW-DF2 did so by 21% and 13%. In 70 random cases, two searches that were at least as thorough as this one differed by over 0.05 eV in five (by up to 1.2 eV, or about 50%), and in a sixth only one of them found a minimum with the molecule whole. So a lower structure is missed in a few per cent or more. In 25 cases, 1.3 to 2 times the area moved the energy by 0.02 eV on average (1%), and 0.19 at most. On ten metallic faces two more held layers moved CO's and O's energies by 0.06 eV on average (2%), and by 0.13 at most.", "adsorption_energy_eV": {"r²SCAN+rVV10": -1.44, "rev-vdW-DF2": -1.13, "vdW-DF2": -0.68}, "agreement": "The 3 functionals agree on the sign. They span 0.76 eV, or 53% of r²SCAN+rVV10's value.", "log10_of_the_desorption_rate_per_s": {"about": "Only an estimate, which takes the binding energy for the barrier. Its prefactor of 1e16 per second is assumed, and could be off by two or three powers of ten. Each 0.1 eV of error in the energy is about another, and r²SCAN+rVV10 mostly binds too strongly, so the true rate is probably higher, and may lie outside the range. A reaction may come first.", "150 °C": {"r²SCAN+rVV10": -1, "range_over_the_functionals": [-1, 8]}, "300 °C": {"r²SCAN+rVV10": 3, "range_over_the_functionals": [3, 10]}}, "in_r²SCAN+rVV10": {"geometry": {"about": "A bond here is a distance within 0.4 Å of the sum of two covalent radii, or 0.3 Å with H.", "binding": "1 of its N is bonded to 1 Cu of the surface.", "bonds_to_the_surface": {"adsorbate N (which had bonds to 2 C) to surface Cu": {"ang": [2.0], "bond_index_ICOBI": [0.23]}}, "height_of_its_lowest_N_over_the_outermost_Cu_ang": 2.2, "its_most_changed_bonds_free_and_adsorbed_ang": {"C–N": [[1.282, 1.339], [1.395, 1.357], [1.392, 1.355], [1.449, 1.48]]}, "angles_free_and_adsorbed_deg": {"at its bonded N": [[120.2], [119.9]]}, "largest_move_in_the_slab_but_for_H_ang": {"Cu": 0.22}, "shortest_distance_to_its_periodic_images_ang": 6.49}, "parts_of_the_energy_eV": {"straining_the_slab": 0.13, "straining_the_adsorbate": 0.85, "between_its_periodic_images_without_the_slab": -0.01, "joining_the_two_in_those_shapes": -2.41}, "rVV10's_term_within_the_whole_eV": -0.85, "bader_charges_e": {"net_on_the_adsorbate's_atoms": 0.08, "at_its_closest_bonds_before_and_after": {"adsorbate N (which had bonds to 2 C)": [-1.25, -1.19], "surface Cu": [-0.03, 0.21]}}, "dipole_of_the_free_adsorbate_debye": 2.34, "work_function_clean_and_covered_eV": [4.94, 3.54], "d_band_centre_of_the_clean_site_from_the_fermi_level_eV": {"Cu": -2.6}, "structure": {"about": "In Å, from the slab's nearest atom, with z along the outward normal.", "cell_ang": [[13.081, 0.0, 0.0], [-6.541, 11.329, 0.0], [0.0, 0.0, 30.0]], "adsorbate": ["C -1.04 -1.38 3.73", "C -1.47 -0.45 2.60", "C -2.61 0.46 3.04", "N -0.27 0.15 1.98", "C 0.36 1.17 2.59", "N -0.29 2.32 2.89", "C -0.12 3.26 4.01", "C -0.01 2.52 5.34", "C -1.29 4.22 3.97", "N 1.69 1.09 2.83", "C 2.54 2.25 2.99", "C 2.35 -0.19 3.01", "H -0.56 -0.80 4.53", "H -1.91 -1.89 4.16", "H -0.34 -2.13 3.37", "H -1.89 -1.10 1.81", "H -3.49 -0.15 3.26", "H -2.91 1.16 2.25", "H -2.37 1.03 3.94", "H -1.17 2.41 2.39", "H 0.79 3.84 3.85", "H 0.18 3.23 6.14", "H -0.94 1.99 5.56", "H 0.80 1.79 5.33", "H -1.34 4.73 3.01", "H -2.24 3.69 4.13", "H -1.19 4.97 4.76", "H 2.68 2.52 4.05", "H 3.52 2.02 2.56", "H 2.13 3.10 2.44", "H 1.64 -0.99 2.86", "H 2.78 -0.24 4.02", "H 3.17 -0.29 2.29"], "nearest_atoms_of_the_slab": ["Cu 0.00 0.00 0.00", "Cu -2.23 -1.28 -0.26", "Cu -2.21 1.28 -0.26", "Cu 2.17 3.79 -0.24", "Cu 4.36 0.00 -0.24", "Cu 2.18 -1.27 -0.24", "Cu -0.01 2.56 -0.25", "Cu 4.36 2.52 -0.23", "Cu -4.39 0.00 -0.24", "Cu -0.01 -2.54 -0.23", "Cu -2.20 3.79 -0.23", "Cu 2.19 1.28 -0.26", "Cu -4.38 2.53 -0.22", "Cu -2.20 -3.78 -0.22", "Cu -0.01 5.05 -0.21", "Cu -4.38 -2.52 -0.22", "Cu 4.35 -2.52 -0.22", "Cu -2.19 6.30 -0.22"]}}, "as_the_other_functionals_relaxed_it": {"rev-vdW-DF2": {"lattice_longer_by_percent": 1.3, "bond_from_its_N_to_Cu_ang": 2.02}, "vdW-DF2": {"lattice_longer_by_percent": 5.4, "bond_from_its_N_to_Cu_ang": 2.13}}, "orbital_levels_from_the_vacuum_eV": {"about": "An empty level within 1.2 eV of the vacuum is left out.", "r²SCAN+rVV10": {"free_adsorbate": {"highest_filled": -5.14}}}, "runs_below": "They are those on the slab with its adsorbate, and any that ran out of memory. The references' had like inputs, and are left out with their warnings. The first steps were stopped after six on purpose, which the DFT code can call a failure.", "run_times": ["run in the DFT code that needed more memory, 2 runs: 42 to 140 s each on 8 vCPUs (AMD EPYC).", "relaxations with a learned potential, and not DFT (141 atoms): 44 s on one shared H100.", "search for poses with the learned potential PET-MAD-S 1.6.0 and D3 (141 atoms): 2,768 s on 16 vCPUs (AMD EPYC).", "r²SCAN+rVV10 first steps from several poses in the DFT code, 3 runs (141 atoms): 1,515 to 3,724 s each on 8 vCPUs (AMD EPYC).", "r²SCAN+rVV10 relaxation, 5 runs (141 atoms): 1,403 to 3,535 s each on 8 vCPUs (AMD EPYC).", "r²SCAN+rVV10 single point (141 atoms): 1,274 s on 16 vCPUs (AMD EPYC).", "rev-vdW-DF2 relaxation (141 atoms): 593 s on 8 vCPUs (AMD EPYC).", "rev-vdW-DF2 single point (141 atoms): 171 s on 16 vCPUs (AMD EPYC).", "vdW-DF2 relaxation (141 atoms): 853 s on 16 vCPUs (AMD EPYC).", "vdW-DF2 single point (141 atoms): 130 s on 32 vCPUs (AMD EPYC)."]}